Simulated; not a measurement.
{"formula": "Ag6Se2S", "space_group": "C2/c", "property": "orbital make-up of the electronic states", "method": {"name": "r²SCAN, with Löwdin's projections of the states", "program": "our DFT code", "known_error": "In our tests on 61 crystals, our DFT code and VASP agreed within 0.05 eV on a centre and 1 point on a share nine times in ten, but another choice of orbitals often changes a share by 10 to 60% of itself, and typically moves a centre by 0.1 eV, or by 0.3 for an early metal's d and 0.7 for a metal's p."}, "notes": ["Our DFT code projects the states on free atoms' orbitals, made orthogonal by Löwdin's method, and our own script averages over energy, so counts and shares are approximate.", "A shell's centre is the mean energy of the middle 80% of its filled states, over all its element's atoms, and its marks are the means around their 10% and 90% points. Its count includes its share of the bonds, so a formally empty shell has one too.", "Energies are from the valence-band top, and states are counted down to −12 eV, or −17 for Se 4p and S 3p. A shell may have gaps between its marks, so its centre is a mean and needn't be a level. Weight in a distant band can pull a mark far out, and the centre too.", "The shares of the highest filled and the lowest empty state are means over any states that are degenerate with them. Those within 0.3 eV can differ, since a flatter band nearby can outweigh that state.", "These states are calculated without spin–orbit coupling, which would split Se 4p.", "The remaining notes are on the crystal's structure and ground state.", "r²SCAN puts Cu's and Ag's filled d levels too high, so such a compound's gap is typically 0.6 to 1.1 eV too narrow, and can close."], "caution": "Some of these results are doubtful; see the notes after them.", "values": {"filled_shells": {"Ag 4d": {"electrons_per_atom": 9.8, "centre_eV": -4.07, "lower_mark_eV": -5.3, "upper_mark_eV": -2.7}, "Se 4p": {"electrons_per_atom": 4.8, "centre_eV": -3.07, "lower_mark_eV": -5.7, "upper_mark_eV": -1.0}, "S 3p": {"electrons_per_atom": 4.9, "centre_eV": -3.21, "lower_mark_eV": -6.0, "upper_mark_eV": -0.9}}, "shares_within_0.3_eV_of_the_valence_band_top_percent": {"Se 4p": 38, "Ag 4d": 31, "S 3p": 12, "the rest": 18}, "shares_within_0.3_eV_of_the_conduction_band_bottom_percent": {"Se 4p": 19, "Ag 4d": 15, "S 3p": 11, "the rest": 55}, "shares_of_the_highest_filled_state_percent": {"Se 4p": 40, "Ag 4d": 32, "S 3p": 12, "the rest": 16}, "shares_of_the_lowest_empty_state_percent": {"Ag 4d": 18, "Se 4p": 17, "S 3p": 12, "the rest": 54}}, "structure": {"cell": {"a": 10.686, "b": 13.658, "c": 6.041, "beta": 101.99}, "sites": [["Ag", "8f", 0.1245, 0.0069, 0.4009], ["Ag", "8f", 0.1502, 0.3715, 0.5682], ["Ag", "8f", 0.1591, 0.3675, 0.0597], ["Se", "8f", 0.148, 0.1527, 0.1316], ["S", "4e", 0, 0.4352, 0.25]], "relaxed_in": "r²SCAN", "starting_structure": "a calculated one from the Alexandria database"}, "ground_state": {"method": "r²SCAN", "program": "our DFT code", "energy_above_hull_meV_per_atom": 50, "magnetic_order": "none"}, "notes_on_the_results": {"notes": ["The rest of the states lies in shells that aren't named, such as most elements' outer s, or in no orbital, as between the atoms. At the conduction-band bottom it is so large that the named shells are a poor description. Most metals' empty p shells aren't projected on, so their neighbours' counts and shares take in part of that weight."]}, "run_times": {"this_property": ["Our DFT code, r²SCAN single point with density of states (18 atoms, 80 k-points, 490-point k-mesh for the density of states): 72 s on 16 vCPUs (AMD EPYC)."]}}